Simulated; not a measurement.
{"defect": "interstitial F", "place": "0.2 Å into the amorphous Al₂O₃ from interface 1, amorphous InGaZnO₄ under amorphous Al₂O₃", "stack": "amorphous Al₂O₃ on amorphous InGaZnO₄", "series": ["an interstitial at one place by the interface (at atom O134) in a stack of amorphous Al₂O₃ on amorphous InGaZnO₄, by its element", "interstitial F in a stack of amorphous Al₂O₃ on amorphous InGaZnO₄, by its depth at interface 1, amorphous InGaZnO₄ under amorphous Al₂O₃"], "model": "The clean cell has 270 atoms and is 11.0 × 11.0 Å in the plane. It repeats 14 Å of amorphous InGaZnO₄ and 11 Å of amorphous Al₂O₃, with no vacuum. The periodic stack has 14 Å of amorphous InGaZnO₄ and 11 Å of amorphous Al₂O₃, with two abrupt interfaces and no hydrogen. Both glasses were melted and quenched together, with walls to keep their cations from mixing, on the learned potential NEP89, and then annealed on the learned potential PET-MAD, while a restraint kept the layers from polarising along the normal. This one was chosen from 8 that r²SCAN relaxed, by their energies, gaps, built-in fields and odd coordinations. r²SCAN aged it by keeping whichever of 630 local disturbances lowered it, and relaxed its atoms and its period at a fixed area. The disorder of so small a cell leaves a built-in field of about 0.4 V/nm in the amorphous InGaZnO₄, in r²SCAN. It is one model of many possible local structures.", "method": "Plane-wave PAW DFT in our DFT code, with waves that fade out about a cutoff of 510 eV and end at 561, the one k-point (¼, ¼, ¼) and 0.01 eV of Gaussian smearing. The meta-GGA r²SCAN and the screened hybrid HSE06 each relaxed all the atoms, at a fixed lattice. The learned potential PET-MAD, which knows no charge, relaxed 76 starts near this site and proposed 25 forms. Rough neutral single points, and then the relaxed states' orbitals, suggested which charges could be stable with the Fermi level between about 0.0 and 4.2 eV on HSE06's scale below. No charge past ±4 was tried, nor past ±2 in a cell that differs from the clean one only by an O atom or an added H. r²SCAN relaxed the likeliest forms, and some that were built by rule, with the charge +1, 0 or −1. In each charge that it held, it also relaxed any new form among the lowest two that another learned potential found from those forms and 32 or more distortions. That search had two rounds, whose starts and forms are counted together, repeats included. The second had more and other distortions, and handed up to twice as many forms to r²SCAN. HSE06 relaxed the lowest of them and further starts, with the charge +1, 0 or −1. Each charge's lowest state was then solved again, in every functional, with a free spin and a search for lower electronic states. A charge counts only if it stays at the defect. Its periodic images are removed by this study's own solution of Komsa and Pasquarello's model, with a Gaussian charge and a fitted dipole between layers of calculated permittivity, lined up at the far atoms. As a check, HSE06 relaxed each state again in a cell of twice the area, without that search. A layer's band edges are calculated apart, in the same functional on a k-mesh, and lined up by the potential at its inner atoms. They are the bulk material's, and lack a thin layer's confinement, though a monolayer's are those of the lone sheet. A crystal's have r²SCAN's shift from spin–orbit coupling, which nothing else has, and a glass's lie in the tails of its bands. No energy has vibrations or temperature.", "known_errors": "Against 10 measured levels of dangling bonds at Si and SiC under SiO₂, HSE06 was 0.58 eV off on average (28% of the gap). That failed our check, as it did no better between like cases than predicting no change. On Si its +1/0 levels were on average 0.31 eV too low (28%), and its 0/−1 levels 0.13 eV too high (12%). On SiC those of a C adatom over a second-layer C, which may not be the measured centre, were 2.01 eV too high (62%). Against 46 measured levels of main-group defects in bulk crystals, placed in the middle of such stacks' channels, HSE06 gave a value for 43, and was 0.13 eV off on average (7% of the gap). That missed our marks, but beat predicting no change between like cases. Against 24 measured levels of transition metals placed likewise, HSE06 was 0.18 eV off on average (13% of the gap). That passed our check. Against 9 measured levels in insulators, which are less surely assigned, HSE06 gave a value for 7, and was 0.54 eV off on average (8% of the insulator's calculated gap), mostly too low. That missed our marks, but beat predicting no change between like cases. Against 36 measured valence offsets at insulators, HSE06 was 0.73 eV off on average (36% of their size), mostly too low. That missed our marks, but beat predicting no change between like cases. HSE06's isotropic hyperfine couplings were a median of 22% from 9 measured ones. That missed our marks, but beat predicting no change between like cases. This stack's HSE06 barrier for holes from amorphous InGaZnO₄ into amorphous Al₂O₃, as a mean over its interfaces, is 1.21 eV (127%) under one laboratory's measurement, and has the opposite sign, so which side's band edge is the higher is probably wrong here. A 4×4 k-mesh moved r²SCAN's formation energies of seven defects by up to 0.03 eV (about 1%) in a stack on Si that is 12 Å wide, and a Si vacancy's by 0.18 eV (about 5%) in one of 11 Å. The search for forms had one round unless the method says two, and it can miss a lower one, above all in a glass. After one round, a harder search put some charge over 0.1 eV lower in r²SCAN in 18 of 70 random defects, by 0.55 eV on average (19% of those formation energies) and up to 1.3. After two, a third round did so in 8 of 50 others, by 0.47 eV on average (23% of those formation energies) and up to 1.0. A state with fewer than two unpaired electrons had our DFT code's light search for lower electronic states, and its standard one lowered none of 180 such states. In 139 defects, VASP's r²SCAN levels on the same structures differed by 0.02 eV on average (0.8% of the first layer's HSE06 gap).", "notes": ["In HSE06 these atoms have left their sites in the clean stack, by up to 2.1 Å: in charge +1 and 0, O105. The energies and levels of such a charge include that rearrangement.", "In HSE06's charge +1 the stack's own anions have bonded to each other (O105–O130), which takes two holes. A level that makes such a bond may be the stack's own, and the search reaches it beside only some defects.", "In HSE06's charge +1 the added atom has pushed one of the stack's own over 2 Å away. The place given is the added atom's, and the trap may lie several Å from it.", "The defect may have further levels in its own layer's wider gap, since a charge whose orbital lies in the bands of amorphous InGaZnO₄ can't be kept on it here.", "A level within about 1 eV of an edge of amorphous Al₂O₃ may be that of a carrier which the glass traps by itself, beside the defect.", "In HSE06 the valence band of amorphous Al₂O₃ reaches into the gap of amorphous InGaZnO₄, to 0.38 eV, so a level or a Fermi level under that lies in that band."], "conventions": "Edges, levels and orbitals count from each functional's own valence edge of amorphous InGaZnO₄, where that layer comes nearest to the defect. A formation energy has the Fermi level there, and exchanges atoms with F₂ molecules. Atoms keep their numbers in the clean stack. The near atoms' places count from the defect's centre, with z across the layers. Each is at its periodic image nearest that, so a bond may cross the cell's edge. An IAO charge is an atom's charge in our DFT code's intrinsic atomic orbitals. A distortion includes any shift of whole layers against each other, which so small a cell can exaggerate.", "band_edges_eV": {"HSE06": {"amorphous InGaZnO₄": {"valence": 0.0, "conduction": 2.62}, "amorphous Al₂O₃": {"valence": 0.38, "conduction": 5.82}}, "HISS": {"amorphous InGaZnO₄": {"valence": 0.0, "conduction": 3.55}, "amorphous Al₂O₃": {"valence": 0.31, "conduction": 6.82}}, "TASK": {"amorphous InGaZnO₄": {"valence": 0.0, "conduction": 2.47}, "amorphous Al₂O₃": {"valence": 0.28, "conduction": 6.4}}, "r²SCAN": {"amorphous InGaZnO₄": {"valence": 0.0, "conduction": 1.51}, "amorphous Al₂O₃": {"valence": 0.35, "conduction": 4.72}}}, "lowest held charges as the Fermi level rises through the gap of amorphous InGaZnO₄": {"HSE06": ["+1", "−1"], "HISS": ["+1", "−1"], "TASK": ["−1"], "r²SCAN": ["+1", "−1"]}, "charge_transition_levels": [{"charges": "+1/0", "eV": {"HSE06": 1.55, "HISS": 2.39, "TASK": -0.2, "r²SCAN": 0.22}, "against amorphous InGaZnO₄": {"in the gap": ["HSE06", "HISS", "r²SCAN"], "under the valence edge": ["TASK"]}, "in_HSE06": {"both_charges_can_be_the_lowest": false, "mass_weighted_distortion_angstrom_root_u": 20.7, "note": "The two charges differ in their bonds, so the distortion and any relaxation energy include that rebonding, which may have a barrier.", "from the edges of amorphous InGaZnO₄, eV": {"over_valence": 1.55, "under_conduction": 1.07}, "from the edges of amorphous Al₂O₃, eV": {"over_valence": 1.17, "under_conduction": 4.27}, "eV in a cell of twice the area": 1.39}}, {"charges": "+1/−1", "eV": {"HSE06": 1.17, "HISS": 1.78, "TASK": -0.17, "r²SCAN": 0.15}, "against amorphous InGaZnO₄": {"in the gap": ["HSE06", "HISS", "r²SCAN"], "under the valence edge": ["TASK"]}, "in_HSE06": {"both_charges_can_be_the_lowest": true, "mass_weighted_distortion_angstrom_root_u": 23.6, "note": "The two charges differ in their bonds, so the distortion and any relaxation energy include that rebonding, which may have a barrier.", "from the edges of amorphous InGaZnO₄, eV": {"over_valence": 1.17, "under_conduction": 1.45}, "from the edges of amorphous Al₂O₃, eV": {"over_valence": 0.79, "under_conduction": 4.65}, "eV in a cell of twice the area": 1.14}}, {"charges": "0/−1", "eV": {"HSE06": 0.79, "HISS": 1.16, "TASK": -0.14, "r²SCAN": 0.09}, "against amorphous InGaZnO₄": {"in the gap": ["HSE06", "HISS", "r²SCAN"], "under the valence edge": ["TASK"]}, "in_HSE06": {"both_charges_can_be_the_lowest": false, "mass_weighted_distortion_angstrom_root_u": 8.0, "note": "The two charges differ in their bonds, so the distortion and any relaxation energy include that rebonding, which may have a barrier.", "from the edges of amorphous InGaZnO₄, eV": {"over_valence": 0.79, "under_conduction": 1.83}, "from the edges of amorphous Al₂O₃, eV": {"over_valence": 0.41, "under_conduction": 5.03}, "at the fixed atoms of charge 0": {"vertical_level_eV": 2.72, "relaxation_energy_eV": 1.93}, "eV in a cell of twice the area": 0.89}}], "U = E(q+1) + E(q−1) − 2E(q), in eV, by q": {"0": {"HSE06": -0.76, "HISS": -1.23, "TASK": 0.06, "r²SCAN": -0.12}}, "charge_states": [{"charge": "+1", "formation_energy_eV": {"HSE06": -2.39, "HISS": -3.1, "r²SCAN": -1.56}, "in_HSE06": {"net_spin_moment_mu_B": 0, "atoms": [{"atom": "F271", "bonds_angstrom": {"Al169": 1.742, "Al149": 1.77}, "bond_angles_degrees": [133.9], "iao_charge": -0.48}, {"atom": "In40", "bonds_angstrom": {"O90": 2.084, "O105": 2.09, "O78": 2.118, "O246": 2.124, "O103": 2.166}, "iao_charge": 1.28, "iao_charge_in_the_clean_stack": 1.29}, {"atom": "O130", "bonds_angstrom": {"O105": 1.448, "Al149": 1.861, "In31": 2.128}, "bond_angles_degrees": [106.7, 114.7, 118.8], "iao_charge": -0.45, "iao_charge_in_the_clean_stack": -0.87}, {"atom": "Zn59", "bonds_angstrom": {"O112": 1.878, "O84": 1.985, "O241": 2.008, "O105": 2.131}, "bond_angles_degrees": [85.6, 95.7, 101.0, 111.1, 126.9, 128.0], "iao_charge": 1.52, "iao_charge_in_the_clean_stack": 1.52}, {"atom": "O266", "bonds_angstrom": {"Ga6": 1.862, "Ga3": 1.908, "Zn47": 1.957}, "bond_angles_degrees": [94.0, 101.3, 108.7], "iao_charge": -0.95, "iao_charge_in_the_clean_stack": -1.01}, {"atom": "O105", "bonds_angstrom": {"O130": 1.448, "In40": 2.09, "Zn59": 2.131}, "bond_angles_degrees": [94.2, 117.4, 148.3], "iao_charge": -0.55, "iao_charge_in_the_clean_stack": -0.9}, {"atom": "Al149", "bonds_angstrom": {"O204": 1.748, "F271": 1.77, "O134": 1.775, "O130": 1.861, "O82": 1.908}, "iao_charge": 1.33, "iao_charge_in_the_clean_stack": 1.29}, {"atom": "Al169", "bonds_angstrom": {"O254": 1.709, "O113": 1.723, "F271": 1.742, "O119": 1.769}, "bond_angles_degrees": [96.1, 96.4, 107.6, 108.3, 114.5, 128.8], "iao_charge": 1.39, "iao_charge_in_the_clean_stack": 1.35}], "new_bonds_angstrom": {"Zn59–O105": 2.13, "O105–O130": 1.45, "Al149–F271": 1.77, "Al169–F271": 1.74}, "broken_bonds_angstrom": {"In40–O130": 2.63, "Zn59–O266": 3.21, "O105–Al149": 2.8, "O105–Al169": 3.67}, "largest_move_of_a_host_atom_angstrom": {"within 5 Å": 2.08, "beyond": 0.27}, "included_correction_for_periodic_images_eV": 0.1, "near_atoms_angstrom": {"F271": [1.76, -0.23, -0.41], "O113": [0.25, 1.34, 1.34], "Al149": [1.12, -1.85, -0.1], "O134": [-0.53, -2.06, 0.51], "Al169": [1.75, 1.26, 0.49], "Al182": [-1.35, 0.6, 1.73], "O62": [-2.45, -0.31, 0.63], "O105": [0.54, -0.52, -2.49], "O84": [-1.49, 1.87, -1.17], "O130": [0.75, -1.83, -1.93], "Zn59": [-1.43, 0.29, -2.38], "Al179": [-2.24, -1.85, -0.32], "O82": [1.78, -1.61, 1.67], "O119": [1.64, 2.34, -0.92], "O210": [-1.03, -0.78, 2.82], "O112": [-1.98, -1.47, -2.02], "Al171": [-0.2, -2.37, 2.32], "Ga7": [-0.06, 3.1, -1.27], "O254": [3.11, 0.91, 1.46], "O204": [2.11, -3.3, -0.11], "In40": [2.53, -0.29, -3.1], "In31": [-0.81, -3.07, -2.66], "O246": [3.75, -1.53, -1.89], "O241": [-1.37, 1.2, -4.17], "O90": [1.79, 1.34, -4.17], "O266": [-4.63, 0.01, -2.26], "O78": [2.67, -1.97, -4.37], "Zn47": [5.35, -1.02, -0.95], "O103": [4.39, 0.61, -3.75], "Ga3": [5.33, 1.6, -2.38], "Ga6": [-5.08, -0.57, -3.97]}}, "change of HSE06's formation energy in a cell of twice the area, eV": 0.05, "higher_forms_without_the_electronic_search": {"HSE06": [{"eV_higher": 0.28, "net_spin_moment_mu_B": 0, "new_bonds_angstrom": {"In25–O134": 2.35, "O112–O130": 1.47, "Al146–O213": 2.18, "Al149–F271": 1.95, "Al169–F271": 2.08, "Al182–F271": 1.85}, "broken_bonds_angstrom": {"In40–O130": 3.07}}], "r²SCAN": [{"eV_higher": 0.18, "net_spin_moment_mu_B": 0, "new_bonds_angstrom": {"In25–O134": 2.36, "O112–O130": 1.52, "Al146–O213": 2.17, "Al149–F271": 1.95, "Al169–F271": 2.08, "Al182–F271": 1.85}, "broken_bonds_angstrom": {"In40–O130": 3.01}}, {"eV_higher": 0.44, "net_spin_moment_mu_B": 0, "new_bonds_angstrom": {"Ga7–O117": 1.91, "In25–O134": 2.2, "In31–O134": 2.5, "O84–Al182": 2.01, "O106–O134": 1.49, "Al149–F271": 1.81, "Al171–F271": 2.14}, "broken_bonds_angstrom": {"Ga7–O84": 3.46, "In31–O117": 2.95, "O106–Al179": 2.86, "O134–Al149": 3.39, "O134–Al171": 3.5, "Al156–O210": 2.49}}, {"eV_higher": 0.54, "net_spin_moment_mu_B": 0, "new_bonds_angstrom": {"In25–O134": 2.35, "O105–O130": 1.58, "Al146–O213": 2.2, "Al149–F271": 2.06, "Al169–F271": 1.91, "Al182–F271": 1.89}, "broken_bonds_angstrom": {"In31–O130": 2.89}}]}}, {"charge": "0", "formation_energy_eV": {"HSE06": -0.84, "HISS": -0.71, "r²SCAN": -1.35}, "in_HSE06": {"net_spin_moment_mu_B": 1, "atoms": [{"atom": "F271", "bonds_angstrom": {"Al182": 1.917, "Al149": 2.048, "Al169": 2.069}, "bond_angles_degrees": [94.4, 96.6, 129.0], "iao_charge": -0.49}, {"atom": "O82", "bonds_angstrom": {"Al172": 1.917, "Al171": 2.007, "Al149": 2.133, "Al153": 2.287}, "bond_angles_degrees": [85.7, 89.1, 89.4, 97.4, 97.6, 172.6], "iao_charge": -0.65, "iao_charge_in_the_clean_stack": -0.87}, {"atom": "O105", "bonds_angstrom": {"Al149": 1.813, "Al169": 1.848, "Al153": 1.892}, "bond_angles_degrees": [96.7, 111.2, 127.9], "iao_charge": -0.68, "iao_charge_in_the_clean_stack": -0.9}, {"atom": "In25", "bonds_angstrom": {"O106": 2.107, "O225": 2.152, "O122": 2.178, "O229": 2.25, "O134": 2.393}, "iao_charge": 1.31, "iao_charge_in_the_clean_stack": 1.31}, {"atom": "O117", "bonds_angstrom": {"Ga8": 1.873, "In31": 2.215, "In39": 2.309}, "bond_angles_degrees": [88.4, 118.8, 124.7], "iao_charge": -0.81, "iao_charge_in_the_clean_stack": -0.82}, {"atom": "In39", "bonds_angstrom": {"O218": 2.047, "O70": 2.096, "O102": 2.096, "O261": 2.26, "O117": 2.309}, "iao_charge": 1.24, "iao_charge_in_the_clean_stack": 1.25}, {"atom": "O72", "bonds_angstrom": {"Ga1": 1.838, "Ga2": 1.868, "In21": 2.459}, "bond_angles_degrees": [108.4, 117.6, 118.8], "iao_charge": -0.8, "iao_charge_in_the_clean_stack": -0.8}, {"atom": "In40", "bonds_angstrom": {"O130": 2.083, "O90": 2.085, "O246": 2.128, "O78": 2.129, "O103": 2.29}, "iao_charge": 1.28, "iao_charge_in_the_clean_stack": 1.29}], "new_bonds_angstrom": {"In25–O134": 2.39, "In39–O117": 2.31, "O105–Al153": 1.89, "Al146–O213": 2.1, "Al149–F271": 2.05, "Al163–O254": 2.23, "Al169–F271": 2.07, "Al182–F271": 1.92}, "broken_bonds_angstrom": {"In25–O117": 2.59, "In39–O72": 3.1, "In40–O105": 3.13}, "largest_move_of_a_host_atom_angstrom": {"within 5 Å": 1.21, "beyond": 0.58}, "hirshfeld_spins": {"O82": 0.45, "O105": 0.41}, "hyperfine_couplings_MHz": [{"atom": "O82", "isotope": "O-17", "isotropic": -77.1, "principal_values": [-241.0, 4.4, 5.1]}, {"atom": "O105", "isotope": "O-17", "isotropic": -38.0, "principal_values": [-189.1, 37.3, 37.7]}, {"atom": "F271", "isotope": "F-19", "isotropic": -19.5, "principal_values": [-21.3, -19.8, -17.3]}, {"atom": "Al171", "isotope": "Al-27", "isotropic": -14.2, "principal_values": [-16.4, -16.3, -9.9]}], "localised_orbitals": [{"eV": 2.1, "spin": "down", "filling": 0.0, "share_on_the_near_atoms": 0.85, "largest_shares": {"O82": 0.42, "O105": 0.39}}], "included_correction_for_periodic_images_eV": 0.0, "near_atoms_angstrom": {"F271": [0.0, 0.0, 0.0], "Al182": [-1.13, 0.58, 1.43], "Al149": [0.99, -1.78, -0.23], "Al169": [1.69, 1.04, 0.6], "O113": [0.43, 1.5, 1.72], "O105": [2.34, -0.63, 0.15], "O134": [-0.62, -2.36, 0.46], "O62": [-2.52, -0.35, 0.61], "O130": [0.93, -1.57, -1.98], "O84": [-1.62, 1.92, -1.16], "O119": [1.58, 2.16, -0.83], "O82": [1.54, -1.68, 1.83], "O210": [-1.05, -0.74, 2.71], "Al179": [-2.3, -1.91, -0.35], "O112": [-1.93, -1.35, -1.98], "Ga7": [-0.08, 3.02, -1.19], "Al171": [-0.28, -2.39, 2.32], "In40": [2.4, -0.49, -2.97], "In31": [-0.63, -2.72, -2.75], "Al153": [3.61, -0.75, 1.55], "O225": [-0.38, 4.13, 0.25], "O90": [1.64, 1.18, -3.97], "O106": [-2.25, -3.81, -0.66], "Al172": [2.42, -3.37, 1.66], "O229": [0.56, -4.04, 2.13], "O246": [3.9, -1.6, -1.95], "O102": [-0.09, 3.55, -3.01], "Ga2": [0.11, 2.13, -4.26], "In25": [-0.69, -4.75, 0.4], "O117": [0.24, -4.62, -2.01], "Ga8": [2.0, -4.62, -1.39], "O78": [2.73, -2.04, -4.39], "O103": [4.33, 0.54, -3.68], "O70": [-1.89, -4.09, -3.76], "O122": [-2.12, 5.45, 1.84], "O72": [0.28, 3.05, -5.87], "In39": [-0.48, 5.37, -3.96], "O218": [1.09, -4.8, -4.98], "Ga1": [1.96, 3.39, -6.53], "In21": [-1.16, 2.35, -7.74], "O261": [-1.4, -5.43, -6.02]}}, "change of HSE06's formation energy in a cell of twice the area, eV": -0.11, "higher_forms_without_the_electronic_search": {"HSE06": [{"eV_higher": 0.06, "net_spin_moment_mu_B": 1, "new_bonds_angstrom": {"In25–O134": 2.36, "In37–O218": 2.47, "In39–O117": 2.2, "O105–Al153": 1.99, "Al146–O213": 2.2, "Al149–F271": 2.03, "Al169–F271": 1.87, "Al182–F271": 2.02}, "broken_bonds_angstrom": {"In22–O65": 3.05, "In25–O117": 2.82, "In37–O100": 2.81, "In39–O72": 3.21, "In40–O105": 2.71}}], "r²SCAN": [{"eV_higher": 0.05, "net_spin_moment_mu_B": 1, "new_bonds_angstrom": {"In25–O134": 2.35, "In39–O117": 2.29, "O105–Al153": 2.04, "Al146–O213": 2.2, "Al149–F271": 2.03, "Al169–F271": 1.9, "Al182–F271": 1.99}, "broken_bonds_angstrom": {"In25–O117": 2.67, "In39–O72": 3.12, "In40–O105": 2.6}}]}}, {"charge": "−1", "formation_energy_eV": {"HSE06": -0.05, "HISS": 0.45, "r²SCAN": -1.26}, "in_HSE06": {"net_spin_moment_mu_B": 0, "atoms": [{"atom": "F271", "bonds_angstrom": {"Al182": 1.905, "Al149": 2.01, "Al169": 2.092}, "bond_angles_degrees": [90.4, 97.5, 128.8], "iao_charge": -0.48}, {"atom": "In22", "bonds_angstrom": {"O231": 2.059, "O203": 2.087, "O131": 2.155, "O64": 2.157, "O77": 2.197}, "iao_charge": 1.24, "iao_charge_in_the_clean_stack": 1.23}, {"atom": "O65", "bonds_angstrom": {"Ga19": 1.815, "Zn46": 1.978, "In35": 2.248}, "bond_angles_degrees": [99.1, 122.6, 137.9], "iao_charge": -0.99, "iao_charge_in_the_clean_stack": -0.95}, {"atom": "In25", "bonds_angstrom": {"O106": 2.109, "O225": 2.159, "O122": 2.164, "O229": 2.195, "O134": 2.341}, "iao_charge": 1.31, "iao_charge_in_the_clean_stack": 1.31}, {"atom": "O117", "bonds_angstrom": {"Ga8": 1.871, "In39": 2.171, "In31": 2.207}, "bond_angles_degrees": [91.5, 118.2, 131.0], "iao_charge": -0.82, "iao_charge_in_the_clean_stack": -0.82}, {"atom": "In37", "bonds_angstrom": {"O203": 2.062, "O261": 2.11, "O242": 2.117, "O68": 2.202, "O218": 2.412}, "iao_charge": 1.19, "iao_charge_in_the_clean_stack": 1.18}, {"atom": "O100", "bonds_angstrom": {"Ga15": 1.819, "Zn57": 2.026, "Zn45": 2.052}, "bond_angles_degrees": [99.1, 102.6, 139.1], "iao_charge": -1.06, "iao_charge_in_the_clean_stack": -1.0}, {"atom": "In39", "bonds_angstrom": {"O102": 2.094, "O218": 2.115, "O70": 2.116, "O117": 2.171, "O261": 2.196}, "iao_charge": 1.23, "iao_charge_in_the_clean_stack": 1.25}], "new_bonds_angstrom": {"In25–O134": 2.34, "In37–O218": 2.41, "In39–O117": 2.17, "O105–Al153": 1.95, "Al146–O213": 2.13, "Al149–F271": 2.01, "Al163–O254": 2.21, "Al169–F271": 2.09, "Al182–F271": 1.91}, "broken_bonds_angstrom": {"In22–O65": 3.12, "In25–O117": 2.8, "In37–O100": 2.9, "In39–O72": 3.21, "In40–O105": 2.53}, "largest_move_of_a_host_atom_angstrom": {"within 5 Å": 0.98, "beyond": 0.7}, "included_correction_for_periodic_images_eV": 0.01, "near_atoms_angstrom": {"F271": [-0.02, -0.01, -0.01], "Al182": [-1.11, 0.61, 1.42], "Al149": [1.06, -1.7, -0.13], "Al169": [1.71, 1.07, 0.48], "O113": [0.44, 1.56, 1.61], "O105": [2.41, -0.46, -0.17], "O134": [-0.61, -2.34, 0.49], "O62": [-2.52, -0.32, 0.64], "O130": [0.92, -1.63, -1.93], "O84": [-1.6, 1.96, -1.13], "O82": [1.54, -1.67, 1.79], "O119": [1.6, 2.26, -0.89], "Al179": [-2.27, -1.89, -0.31], "O210": [-1.03, -0.69, 2.72], "O112": [-1.93, -1.32, -1.95], "Al171": [-0.19, -2.33, 2.33], "Ga7": [-0.07, 3.09, -1.19], "In31": [-0.64, -2.68, -2.72], "O225": [-0.38, 4.2, 0.24], "O106": [-2.21, -3.8, -0.67], "O229": [0.56, -4.05, 2.18], "O102": [-0.1, 3.57, -3.02], "In25": [-0.68, -4.68, 0.49], "O117": [0.28, -4.6, -2.14], "Ga8": [2.01, -4.58, -1.42], "O70": [-1.93, -4.02, -3.73], "O122": [-2.13, 5.48, 1.87], "In39": [-0.51, 5.42, -3.91], "O218": [1.04, -4.88, -5.16], "O242": [-0.15, -3.34, -7.29], "O261": [-1.48, -5.48, -5.88], "In37": [0.08, -5.44, -7.3], "O68": [2.11, 4.79, -7.66], "Zn57": [1.21, -3.06, -8.8], "O203": [-0.97, 4.29, -8.55], "O64": [-3.21, -4.97, -8.35], "O100": [0.2, -4.37, -9.98], "O231": [-3.72, 3.6, -10.11], "Zn45": [-1.07, -3.05, -10.9], "In22": [-2.25, 5.04, -10.01], "O131": [-2.75, -3.95, -10.62], "Ga15": [0.54, 5.42, -11.3], "O77": [-1.02, 4.61, -11.78], "In35": [5.5, 4.05, -11.05], "Ga19": [-4.08, -3.79, -11.89], "Zn46": [-3.08, 5.37, 11.76], "O65": [-4.3, 5.47, -12.32]}}, "change of HSE06's formation energy in a cell of twice the area, eV": -0.01, "higher_forms_without_the_electronic_search": {"r²SCAN": [{"eV_higher": 0.3, "net_spin_moment_mu_B": 0, "new_bonds_angstrom": {"Ga14–O115": 1.92, "In37–O218": 2.48, "In39–O117": 2.24, "O82–Al176": 2.03, "O105–Al153": 1.9, "O134–Al182": 1.98, "Al146–O213": 2.15, "Al149–F271": 2.17, "Al163–O254": 2.29, "Al169–F271": 2.06, "Al182–F271": 1.89}, "broken_bonds_angstrom": {"Ga14–O138": 2.99, "In22–O65": 2.98, "In25–O117": 2.56, "In37–O100": 2.86, "In39–O72": 3.25, "In40–O105": 2.87, "O115–Al182": 2.95}}, {"eV_higher": 0.87, "net_spin_moment_mu_B": 0, "new_bonds_angstrom": {"Ga6–O258": 2.15, "In36–O112": 2.37, "Zn43–O85": 2.25, "Zn43–O112": 1.97, "Zn44–O104": 2.22, "Zn59–O224": 2.23, "Zn59–F271": 2.09, "O82–Al176": 2.2, "Al179–F271": 1.74}, "broken_bonds_angstrom": {"Zn43–O104": 2.89, "Zn59–O84": 3.62, "O82–Al149": 2.56, "O112–Al179": 3.52}}, {"eV_higher": 0.99, "net_spin_moment_mu_B": 0, "new_bonds_angstrom": {"In25–O134": 2.17, "In39–O117": 2.22, "O82–Al176": 1.99, "O105–Al153": 1.88, "Al146–O213": 2.13, "Al149–O246": 1.82, "Al163–O254": 2.22, "Al169–F271": 1.94, "Al182–F271": 1.86}, "broken_bonds_angstrom": {"In25–O117": 2.87, "In39–O72": 3.1, "In40–O105": 3.33, "Zn59–O266": 2.88, "O82–Al149": 3.08, "O134–Al149": 3.49}}]}}], "agreement_of_the_functionals": {"formation_energies_of_one_sign": "2 of 3"}, "run_times": ["r²SCAN relaxation in our DFT code (270 atoms): 71 s on 16 vCPUs (AMD EPYC).", "search of the defect's forms with the learned potential PET-MAD, 2 runs (271 atoms): 295 to 407 s each on 16 vCPUs (Intel Xeon).", "r²SCAN single point with a search for lower states in our DFT code (270 atoms): 135 s on 16 vCPUs (AMD EPYC).", "r²SCAN rough single points on the proposed forms in our DFT code, 4 runs (271 atoms): 44 to 214 s each on 16 vCPUs (AMD EPYC, AMD EPYC 9755, Intel Xeon, Intel Xeon 6975P-C).", "r²SCAN relaxation in our DFT code, 24 runs (270 to 271 atoms): 13 to 39 s each on one H100.", "relaxations with a learned potential, and not DFT, 5 runs (271 atoms): 9 to 22 s each on one shared H100.", "r²SCAN single point with a search for lower states in our DFT code, 3 runs (271 atoms): 12 to 17 s each on one H100.", "HSE06 relaxation in our DFT code (270 atoms): 19 s on one H200.", "HSE06 single point with a search for lower states in our DFT code (270 atoms): 35 s on one H200.", "HSE06 relaxation in our DFT code, 9 runs (271 to 541 atoms): 17 to 110 s each on one H100.", "HSE06 single point with a search for lower states in our DFT code, 4 runs (271 atoms): 38 to 53 s each on one H100.", "HISS single point with a search for lower states in our DFT code, 4 runs (270 to 271 atoms): 57 to 78 s each on one H100.", "TASK single point with a search for lower states in our DFT code, 3 runs (271 atoms): 13 to 16 s each on one H100.", "TASK single point with a search for lower states in our DFT code (270 atoms): 129 s on 16 vCPUs (AMD EPYC).", "HSE06 relaxation in our DFT code (540 atoms): 555 s on 60 vCPUs (Intel Xeon)."]}